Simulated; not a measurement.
{"formula": "BSe", "space_group": "Fmm2", "property": "one free layer's structure and bands, and the energy to peel it off the crystal", "method": {"name": "r²SCAN+rVV10, with HSE06 for the gap that is marked so", "program": "dft", "known_error": "In our tests its exfoliation energies lay within the wide scatter of measurements for three crystals and 35% under the one measurement for a fourth, the gaps of 11 monolayers were on average a fifth narrower than tunnelling spectra give on a substrate (which itself narrows them), and the ionisation energies of three dichalcogenides were within 0.15 eV of the usual values on a substrate, so that with the narrow gaps their affinities came out 0.4 to 0.6 eV too large, while wide-gap BN's ionisation energy was 1.5 eV too small. Those tests were all without HSE06."}, "notes": ["The layer's values leave out spin–orbit coupling.", "The shortest contact between the crystal's layers is Se–Se.", "The layer was relaxed with about 14 Å of vacuum between its images, keeping its symmetry, and wasn't tested for distortions or unstable vibrations. Its cell is converged to about 0.3% by its stress, with any steps made between relaxations in fixed cells.", "The space group and the ground state are the bulk crystal's, as are the sizes of the errors in the later notes, though their warnings about the method hold for the layer too.", "The remaining notes are on the crystal's structure and ground state.", "The gap in r²SCAN+rVV10 is typically 20 to 30% too narrow, by our tests."], "caution": "Some of these results are doubtful; see the notes after them.", "values": {"exfoliation_energy_meV_per_Å2": 16.2, "exfoliation_energy_meV_per_atom": 37, "exfoliation_energy_from_a_better_stacking_meV_per_Å2": 17.2, "layer_band_gap_eV": 2.96, "layer_gap_is_direct": false, "layer_least_direct_gap_eV": 3.59, "layer_valence_top_at": "Γ", "layer_conduction_bottom_at": "a point 0.7 of the way from Γ to M", "layer_band_gap_hse06_eV": 3.47, "layer_ionisation_energy_eV": 5.88, "layer_electron_affinity_eV": 2.92, "layer_magnetic_order": "none", "layer_thickness_between_outermost_nuclei_Å": 3.58, "layer_strain_when_freed_percent": {"least": -0.1, "greatest": 0.1}, "layer_spacing_in_the_crystal_Å": 7.26, "shortest_contact_between_layers_Å": 4.02}, "structure": {"free_layer": {"layer_group_in_its_standard_setting": "p-6m2", "cell": {"a": 3.237, "b": 3.237, "gamma": 120.0}, "columns": ["element", "x", "y", "height_Å"], "atoms": [["B", 0.0, 0.0, -0.855], ["B", 0.0, 0.0, 0.855], ["Se", 0.3333, 0.6667, -1.79], ["Se", 0.3333, 0.6667, 1.79]], "relaxed_in": "r²SCAN+rVV10"}, "bulk_crystal": {"cell": {"a": 3.239, "b": 14.529, "c": 5.601}, "sites": [["B", "8c", 0, 0.0588, 0], ["Se", "8c", 0, 0.1233, 0.3335]], "relaxed_in": "r²SCAN+rVV10", "starting_structure": "a calculated one from the Alexandria database"}}, "ground_state": {"method": "r²SCAN+rVV10", "program": "dft", "energy_above_hull_meV_per_atom": 33, "magnetic_order": "none"}, "notes_on_the_results": {"notes": ["By an estimate from runs of rigid layers, the crystal would gain 1.0 meV/Å² by sliding its layers to another stacking.", "Where the edges lie is less sure than the gap, since other valleys may come close.", "In HSE06, by the DFT code, at the same positions and without spin–orbit coupling, the layer's gap is 3.47 eV, indirect by 0.79 eV. The crystal's gap in HSE06 is 2.71 eV.", "The remaining notes are on the crystal's structure and ground state.", "The crystal lies 33 meV per atom above another structure of this formula, one from our own calculations in space group C2/m."]}, "run_times": {"this_property": ["r²SCAN+rVV10 single point, 14 runs (4 atoms): from 5 s to 10 s (both of those: 49 k-points, cell with vacuum) on 4 vCPUs (Intel Xeon), summing to 1.9 min.", "r²SCAN+rVV10 relaxation in a fixed cell, 2 runs (4 atoms, 49 k-points, cell with vacuum, 3 steps): 6 to 7 s each on 4 vCPUs (Intel Xeon).", "r²SCAN+rVV10 single point with band energies, 2 runs (4 atoms, 49 k-points, cell with vacuum): 10 s (bands at 33 k-points) and 12 s (bands at 67 k-points) on 4 vCPUs (Intel Xeon).", "HSE06 single point with band energies, 2 runs (4 atoms): 20 s (147 k-points, bands at 7 k-points) and 27 s (98 k-points, bands at 5 k-points, cell with vacuum) on 16 vCPUs (Intel Xeon).", "Together these used 22 vCPU-minutes."]}}